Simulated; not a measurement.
{"formula": "C22H16Cd3N30S6", "space_group": "P-1", "property": "band gap", "method": {"name": "HSE06, without phonons or spin–orbit coupling, but for the values that name the coupling", "program": "dft", "known_error": "In our tests on crystals other than halides to which it gave 4 to 6 eV, HSE06 missed 14 measured band gaps by 0.4 eV on average, nearly always too narrow, and 28 edges of absorption by as much, either way."}, "notes": ["Coordinates of k are in the reciprocal axes of the conventional cell."], "values": {"band_gap_eV": 4.56, "gap_type": "direct", "valence_top_at": "zone-boundary point k = (0.5, 0, 0)", "conduction_bottom_at": "zone-boundary point k = (0.5, 0, 0)", "least_direct_gap_eV": 4.56, "band_gap_with_spin_orbit_eV": 4.56}, "structure": {"cell": {"a": 6.84, "b": 10.444, "c": 13.927, "alpha": 88.06, "beta": 80.42, "gamma": 80.54}, "sites": [["Cd", "1a", 0, 0, 0], ["Cd", "2i", 0.2602, 0.6293, 0.5857], ["C", "2i", 0.031, 0.0856, 0.361], ["C", "2i", 0.0904, 0.5543, 0.3867], ["C", "2i", 0.1642, 0.3863, 0.0629], ["C", "2i", 0.1916, 0.1358, 0.7932], ["C", "2i", 0.2565, 0.181, 0.0966], ["C", "2i", 0.2443, 0.1716, 0.5419], ["C", "2i", 0.3432, 0.7946, 0.0952], ["C", "2i", 0.3723, 0.9703, 0.7105], ["C", "2i", 0.3804, 0.6407, 0.8765], ["C", "2i", 0.4166, 0.3375, 0.26], ["C", "2i", 0.473, 0.2548, 0.6011], ["N", "2i", 0.0565, 0.3197, 0.0216], ["N", "2i", 0.0753, 0.8233, 0.6012], ["N", "2i", 0.114, 0.1905, 0.044], ["N", "2i", 0.1961, 0.5704, 0.4416], ["N", "2i", 0.1968, 0.0329, 0.8488], ["N", "2i", 0.2756, 0.8832, 0.0498], ["N", "2i", 0.2921, 0.3028, 0.1109], ["N", "2i", 0.2877, 0.6192, 0.8059], ["N", "2i", 0.3022, 0.1003, 0.7046], ["N", "2i", 0.31, 0.9281, 0.797], ["N", "2i", 0.3334, 0.1749, 0.6227], ["N", "2i", 0.3249, 0.245, 0.4743], ["N", "2i", 0.4328, 0.3335, 0.1616], ["N", "2i", 0.416, 0.6332, 0.7201], ["N", "2i", 0.4678, 0.2978, 0.5123], ["H", "2i", 0.114, 0.2327, 0.811], ["H", "2i", 0.156, 0.4905, 0.0625], ["H", "2i", 0.1235, 0.118, 0.5387], ["H", "2i", 0.2889, 0.317, 0.3113], ["H", "2i", 0.3357, 0.0934, 0.1245], ["H", "2i", 0.323, 0.6413, 0.9533], ["H", "2i", 0.4335, 0.7221, 0.3487], ["H", "2i", 0.4648, 0.9153, 0.6506], ["S", "2i", 0.0465, 0.4735, 0.694], ["S", "2i", 0.1735, 0.9579, 0.312], ["S", "2i", 0.4418, 0.6704, 0.154]], "relaxed_in": "r²SCAN+rVV10", "starting_structure": "a measured one from the Crystallography Open Database"}, "ground_state": {"method": "r²SCAN+rVV10", "program": "dft", "energy_above_hull_meV_per_atom": 351, "band_gap_eV": 3.68, "magnetic_order": "none"}, "notes_on_the_results": {"notes": ["The conduction bands are as low at the zone-boundary point k = (0.5, 0.5, 0.5), to within 0.01 eV.", "Spin–orbit coupling doesn't change the gap in r²SCAN on this structure, and so is taken not to change HSE06's."]}, "run_times": {"this_property": ["HSE06 single point with band energies (77 atoms, 6 k-points, bands at 6 k-points): 48 s on 32 vCPUs (AMD EPYC).", "r²SCAN single point, 2 runs (77 atoms): 10 s (12 k-points) and 26 s (48 k-points) on 16 vCPUs (AMD EPYC).", "r²SCAN single point with band energies, 3 runs (77 atoms, 12 k-points): from 18 s (bands at 15 k-points) to 39 s (bands at 45 k-points) on 16 vCPUs (AMD EPYC), summing to 96 s.", "r²SCAN+SOC single point with band energies (77 atoms, 12 k-points, with a search for the band edges over many further k-points): 51 s on 16 vCPUs (AMD EPYC).", "Together these used 74 vCPU-minutes.", "Of these, the runs added for a study of the band edges with spin–orbit coupling (methods run: r²SCAN, r²SCAN+SOC) used 49 vCPU-minutes.", "A calculation may also rest on runs that weren't added for it."]}}